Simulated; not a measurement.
{"formula": "MgZr2Nb", "space_group": "P4/mmm", "property": "magnetic ground state among collinear orders", "method": {"name": "r²SCAN", "program": "dft", "known_error": "On metals with no moment on V to Ni or in an f shell in our tests, it told rightly whether a magnet has a net moment or is an antiferromagnet in 4 of 7, gave moments to 7 of 18 that have no magnetic order, and made weak magnets' moments several times too large. Its competing phases and elements may have used any of our builds. Put on one zero, their energies agreed within 0.13 meV per atom in nine of ten, but about one magnetic run in fifty ended in another state."}, "notes": ["The moments are spins alone, and a site's is that within a sphere whose radius is about 0.4 of its atom's shortest bond."], "caution": "Some of these results are doubtful; see the notes after them.", "values": {"magnetic_order": "antiferromagnetic", "kind_of_order_is_decided_in_this_method": false, "net_moment_μB_per_formula_unit": 0.0, "site_moments_μB": {"Zr": [0.13, -0.13]}, "list_of_orders": [{"order": "the ground state's order (spins opposed in all of the Zr–Zr pairs at 3.18 Å)", "energy_meV_per_magnetic_atom": -1.8}, {"order": "no moments", "energy_meV_per_magnetic_atom": 0}]}, "structure": {"cell": {"a": 3.519, "c": 6.923}, "sites": [["Mg", "1a", 0, 0, 0], ["Zr", "2h", 0.5, 0.5, 0.2722], ["Nb", "1b", 0, 0, 0.5]], "relaxed_in": "r²SCAN", "starting_structure": "a calculated one from the Alexandria database"}, "ground_state": {"method": "r²SCAN", "program": "dft", "energy_above_hull_meV_per_atom": 74}, "notes_on_the_results": {"notes": ["By their coarse meshes of k-points, the list's energies can be several meV off.", "The magnetic order is undecided, since the lowest states are too close to rank with confidence. The values are for one of them. Spins are opposed in all of the Zr–Zr pairs at 3.15 Å and in all at 3.52 Å. The spins form (111) layers 1.1 to 1.3 Å apart, two up and two down. DFT often gives a metal weak moments that the real one lacks, so this one's may not be real.", "This is the lowest state found from ten collinear starts. The list's distances and energies, per Zr, are from rougher runs with fewer k-points, on the structure relaxed from parallel spins. With the two compared states relaxed and with the full k-points, this state lies 0.5 meV per Zr below the state without moments."]}}